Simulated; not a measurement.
{"formula": "NdAgPb", "space_group": "P6_3mc", "property": "surface energy and work function", "of": {"face": "(1 0 -1 2)", "terminations": ["half a plane of Ag, with Pb at 0.52 Å and 2 Nd at 0.82 Å beneath it as cut", "half a plane of Ag, with Pb at 1.38 Å beneath it as cut"]}, "method": {"name": "r²SCAN on a slab", "program": "our DFT code", "known_error": "In our r²SCAN tests, work functions were 0.2 eV too low on average and up to 0.7 (37 faces of 16 crystals), and five elements' mean surface energies within 21% of measurement; compounds' are untested."}, "notes": ["The surface stress is rough: in our test on one face of a metal, it went from 0.8 to 1.9 N/m with the mesh and the thickness.", "The cut leaves half of one plane on each side, and a face that ends in a whole plane can have very different values.", "The cut breaks 12.6 Nd–Ag (3.16 to 3.69 Å), 10.8 Nd–Pb (3.27 to 3.55 Å), 7.2 Ag–Pb (2.89 to 3.16 Å) and 3.6 Nd–Nd (3.87 Å) bonds per nm², for the two new faces together.", "The slab's two sides differ, so its energy and stress are their means, and any pair of numbers is in the order of the terminations.", "The slab is bare and stoichiometric. A learned potential (PET-OMat) chose its cut and starting positions, from which r²SCAN relaxed it, with its middle held. A reconstruction may have been missed, and no other thickness was tried.", "The values leave out spin–orbit coupling.", "The remaining notes are on the crystal's structure and ground state.", "Nd is calculated as trivalent, with its 4f electrons held in the core, so their moment and levels are left out. Its PAW file is pslibrary's, regenerated with an added f projector that was set by agreement with VASP.", "The ground state's values with spin–orbit coupling are our DFT code's without it, plus the changes that VASP finds in r²SCAN, since our DFT code can't add it with our PAW files that hold 4f electrons in the core."], "values": {"mean_surface_energy_J_per_m2": 0.98, "work_function_eV": [3.4, 3.87], "mean_tensile_surface_stress_averaged_over_directions_N_per_m": 0.7, "outer_atoms_move_out_from_slab_middle_A": [{"Ag": -0.69}, {"Ag": -0.49}]}, "structure": {"cell": {"a": 4.853, "c": 7.733}, "sites": [["Nd", "2a", 0, 0, 0], ["Ag", "2b", "1/3", "2/3", 0.1899], ["Pb", "2b", "1/3", "2/3", 0.7815]], "relaxed_in": "r²SCAN", "starting_structure": "a calculated one from the Materials Project", "slab": {"atoms": 60, "thickness_A": 14.2, "surface_cell": {"a": 9.71, "b": 11.42, "gamma": 90.0}}}, "ground_state": {"method": "r²SCAN", "program": "our DFT code", "energy_above_hull_meV_per_atom": 0, "magnetic_order_without_4f_moments": "none"}, "notes_on_the_results": {"notes": ["Another cut of this face gives 0.96 J/m², as the mean of its two sides."]}, "run_times": {"this_property": ["The learned potential PET-OMat, first guess at the structure, which DFT may not use (6 atoms): 7 s on 4 vCPUs (AMD EPYC).", "The learned potential PET-OMat, screening and relaxations of candidate slabs, 3 runs (at most 112 atoms): from 33 s (1 face) to 2.5 min (12 faces) on 16 vCPUs, summing to 3.7 min.", "Our DFT code, r²SCAN relaxation in a fixed cell, 6 runs (cell with vacuum): from 14 s (12 atoms, 64 k-points, 5 steps) to 3.6 min (60 atoms, 16 k-points, 5 steps) on 16 vCPUs (AMD EPYC), summing to 8.3 min.", "Our DFT code, r²SCAN single point, 7 runs: from 31 s (12 atoms, 756 k-points) to 4.7 min (60 atoms, 30 k-points, cell with vacuum) on 16 vCPUs (AMD EPYC), summing to 11 min.", "Our DFT code, r²SCAN single point, 4 runs: from 31 s (6 atoms, 1,296 k-points) to 3.1 min (6 atoms, 1,380 k-points) on 4 vCPUs (Intel Xeon), summing to 6.7 min.", "Together these used 6.5 vCPU-hours.", "These runs were for 6 cuts of its faces together."]}}